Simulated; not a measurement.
{"formula": "MnNi2Au", "space_group": "P4/mmm", "property": "electric field gradients and quadrupole couplings", "method": {"name": "r²SCAN", "program": "our DFT code", "known_error": "These runs use our DFT code's usual PAW data, as the ground state did."}, "notes": ["The gradients are for atoms at rest. Vzz is the tensor's principal value of largest size. A coupling is the size of eQVzz/h, for the isotope's tabulated quadrupole moment Q (Stone, IAEA, INDC(NDS)-0833, 2021).", "Spin–orbit coupling is left out, which can move the gradients at and beside Au. In our tests it moved some heavy elements' by next to nothing, and Bi's in Bi₂Se₃ by over half.", "The gradients are those of the magnetic state, whose order, uneven filling of the orbitals or slight distortion can give a site a gradient or an asymmetry that the structure's symmetry forbids. Where it makes a site's atoms differ, the largest is given. An NQR line leaves out the hyperfine field of that order, which would split it.", "The remaining notes are on the crystal's structure and ground state.", "r²SCAN can give a metal moments that are too large, or that the real one lacks, and can choose the wrong order."], "caution": "Some of these results are doubtful; see the notes after them.", "structure": {"cell": {"a": 3.79, "c": 3.633}, "sites": [["Mn", "1a", 0, 0, 0], ["Ni", "2e", 0, 0.5, 0.5], ["Au", "1c", 0.5, 0.5, 0]], "relaxed_in": "r²SCAN", "starting_structure": "a calculated one from the Alexandria database"}, "values": {"sites": {"Mn": {"Vzz_1e21_V_per_m2": 0.34, "asymmetry": 0.0, "isotope": "55Mn", "quadrupole_coupling_size_MHz": 2.69, "highest_NQR_line_MHz": 0.806}, "Ni": {"Vzz_1e21_V_per_m2": 1.7, "asymmetry": 0.77, "isotope": "61Ni", "quadrupole_coupling_size_MHz": 6.65, "highest_NQR_line_MHz": 3.64}, "Au": {"Vzz_1e21_V_per_m2": 1.39, "asymmetry": 0.0, "Vzz_axis": "along c", "isotope": "197Au", "quadrupole_coupling_size_MHz": 18.4, "highest_NQR_line_MHz": 9.22}}}, "ground_state": {"method": "r²SCAN", "program": "our DFT code", "energy_above_hull_meV_per_atom": 43, "magnetic_order": "ferromagnetic"}, "notes_on_the_results": {"notes": ["By Löwdin's projections in our DFT code, Au's d orbitals hold 9.62 electrons, and dxy + dx²−y² − (dxz + dyz)/2 − dz² is 0.00, with z along the axis of Vzz. These counts move charge from anions to cations, so they compare only between sites with like neighbours, and to about 0.03 electron. A positive imbalance makes Vzz more positive, but uneven p orbitals, which aren't counted, often outweigh it.", "The gradient at Au is less sure than the known error says. Those of linear gold(I) were 11 to 38% too small, and those of square-planar gold(III) up to 1.9 mm/s off, most of all where the measured one is near zero.", "The gradient at Ni is less sure than the known error says. In our repeats of gradients over 0.3 × 10²¹ V/m² that passed our other checks, our DFT code's and VASP's sizes differed by over a quarter at 17 of 48 sites of Ni, against 4% of the sites of most other elements.", "At Mn and Ni, a coarser mesh of k-points may change the gradient by up to a quarter, or by 0.04 × 10²¹ V/m² where it is small."]}, "run_times": {"this_property": ["Our DFT code, r²SCAN single point with electric field gradients (4 atoms, 18,522 k-points, spin-polarised): 65 s on 16 vCPUs (Intel Xeon).", "Our DFT code, r²SCAN single point with electric field gradients on a coarser k-mesh as a check (4 atoms, 7,200 k-points, spin-polarised): 97 s on 4 vCPUs (Intel Xeon).", "Our DFT code, r²SCAN single point (4 atoms, 3,888 k-points, spin-polarised): 1.8 min on 4 vCPUs (AMD EPYC).", "Together these used 31 vCPU-minutes."]}}